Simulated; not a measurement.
{"formula": "LuTaO4", "space_group": "P2/c", "property": "point defect", "of": {"defect": "Mn on Ta's site"}, "method": {"name": "r²SCAN supercell at one k-point, searched from several starting structures in PBEsol, relaxed in VASP, given its energies by single points in our DFT code, corrected for its size, and set against HSE06's band edges", "program": "VASP 6.6.1 for the supercells' structures, with our DFT code for their energies, our DFT code for the band edges and the permittivity, and pydefect 0.10.1 for the correction", "known_error": "Twenty-nine levels of Ti to Cu, nearly all in tetrahedral semiconductors, were 0.2 eV from measured ones on average, but both in gaps of over 3.5 eV were 0.8 too high; formation energies were 0.5 eV off for Schottky and Frenkel pairs, nearly all in halides, and a like calculation of neutral oxygen vacancies was 0.8 eV off. All those tests but the oxygen vacancies' had VASP's energies for the supercells, and not our DFT code's. The cells weren't relaxed again in our DFT code, which would usually change the energies only slightly. A capture's relaxation and emission peak are more sensitive to that."}, "notes": ["Charges from +2 to −4 were calculated, in a supercell of 96 atoms whose images lie 10.9 Å apart. There, at one mean-value k-point, away from Γ, VASP relaxed 37 defect structures with PBEsol, and then, with r²SCAN, the best at each charge that the defect held. A relaxation stops, often at its first step in the second functional, once it is predicted to gain under 4 meV more in the first or 8 meV in the second, and that gain is counted. One that runs out of steps may have up to 50 meV left. The size correction (after Kumagai and Oba) uses a static permittivity of 14 to 26 by axis.", "Where Mn has a partly filled d or f shell, its levels are less sure, since r²SCAN misplaces such a shell.", "Its structure at a charge of −3 isn't described here, and may differ by bonds that are broken or made. Only the nearest neighbours are listed, so longer bonds may be left out. In such a compound of Ta, HSE06's gap may be too wide as well as too narrow, and the levels' depths err with it. The edges' error also passes into the formation energies of charged states, and of those with a shallow or localised carrier.", "The remaining notes are on the crystal's structure and ground state.", "In a wide-gap oxide of Ti, V, Nb, Ta, Mo or W, the gap in r²SCAN is typically 0 to 15% below the measured edge of absorption, by our tests.", "With spin–orbit coupling a gap in r²SCAN is usually too narrow, so it needn't be nearer the real one than the gap without."], "caution": "Some of these results are doubtful; see the notes after them.", "values": {"host_band_gap_eV": 5.75, "stable_charges": [1, 0, -1, -2, -3], "further_charges_may_be_stable": true, "transition_levels": [{"charges": "+1/0", "above_valence_band_eV": 1.15, "below_conduction_band_eV": 4.6}, {"charges": "0/-1", "above_valence_band_eV": 1.82, "below_conduction_band_eV": 3.93}, {"charges": "-1/-2", "above_valence_band_eV": 3.52, "below_conduction_band_eV": 2.23}, {"charges": "-2/-3", "above_valence_band_eV": 4.25, "below_conduction_band_eV": 1.5}], "formation_energy_with_fermi_level_at_valence_band_top_eV": {"+1": 0.66, "0": 1.81, "-1": 3.63, "-2": 7.15, "-3": 11.4}, "formation_energy_with_fermi_level_in_mid_gap_eV": 0.76, "growth_for_these_energies": {"favours_the_defect": "most", "chemical_potentials_from_elements_at_0_K_eV": {"Mn": -4.27, "Ta": -8.75}, "in_equilibrium_with": ["O₂ gas at 1000 K and 1 bar", "solid Lu₂Mn₂O₇ from the Materials Project"]}, "unpaired_electrons": {"+1": 1, "0": 2, "-1": 3, "-2": 4, "-3": 5}, "capture_of_a_carrier": {"charge_before": -2, "captures": "hole", "zero_phonon_line_eV": 3.52, "relaxation_energy_eV": 1.25, "mean_phonon_energy_meV": 54, "huang_rhys_factor": 23.4, "classical_barrier_to_nonradiative_capture_eV": 1.03, "emission_peak_if_radiative_eV": 2.27, "emission_width_at_300_K_eV": 0.69}}, "structure": {"cell": {"a": 5.054, "b": 5.426, "c": 5.232, "beta": 96.04}, "sites": [["Lu", "2e", 0, 0.231, 0.25], ["Ta", "2f", 0.5, 0.6968, 0.25], ["O", "4g", 0.2476, 0.0832, 0.595], ["O", "4g", 0.2669, 0.4328, -0.001]], "relaxed_in": "r²SCAN", "starting_structure": "a calculated one from the Materials Project"}, "ground_state": {"method": "r²SCAN", "program": "our DFT code", "energy_above_hull_meV_per_atom": 0, "magnetic_order": "none"}, "notes_on_the_results": {"notes": ["Aligned by the mean electrostatic potential, HSE06's valence-band top lies 0.74 eV below r²SCAN's, and its conduction-band bottom 0.40 eV above r²SCAN's, whose gap is 4.61 eV with the supercell's settings. These values leave out spin–orbit coupling, which narrows the ground state's gap by 0.10 eV. Unless it is said below, a deep level stays put while those edges move, so its depth changes by that edge's shift.", "The formation energies and levels are from single points in our DFT code with r²SCAN, at the same k-point, on the structures that VASP relaxed: the perfect cell's and the defect's at charges of +2, +1, 0, −1, −2, −3 and −4. The elements' energies are our DFT code's too, as the chemical potentials are. The structures, the spins, the orbitals that decide which states count and the relaxation that follows a capture are VASP's. So are r²SCAN's own gap and band edges above, and the energy by which the perfect crystal traps a carrier, which therefore compares only roughly with the energies here.", "It isn't clear whether one of its orbitals shifts with a band edge from r²SCAN to HSE06, which leaves its level (−3/−4) unsettled.", "At a charge of +2, it has 6 O at 1.64 to 2.16 Å, where Ta had 6 O at 1.87 to 2.20 Å. At a charge of +1, with one unpaired electron and 73% of the atoms' spin on one Mn, it has 6 O at 1.68 to 2.13 Å, where Ta had 6 O at 1.87 to 2.20 Å. At a charge of 0, with two unpaired electrons and 90% of the atoms' spin on one Mn, it has 6 O at 1.74 to 2.16 Å, where Ta had 6 O at 1.87 to 2.20 Å. At a charge of −1, with three unpaired electrons and 94% of the atoms' spin on one Mn, it has 6 O at 1.82 to 2.09 Å, where Ta had 6 O at 1.87 to 2.20 Å. At a charge of −2, with four unpaired electrons and 95% of the atoms' spin on one Mn, it has 6 O at 1.85 to 2.19 Å, where Ta had 6 O at 1.87 to 2.20 Å.", "At a charge of −2 the defect can capture a hole from the valence-band top, which frees 3.52 eV. The atoms then move, by 2.9 amu^½ Å in mass-weighted distance, and give 1.25 eV to phonons, so the emission peaks at 2.27 eV. Of that relaxation, 0.29 eV is the correction for the cell's size, mostly for the ions' polarisation beyond it. The motion and its forces are only those within the cell. By the forces that set off that motion, the phonons' mean energy is 54 meV, and so the Huang–Rhys factor is 23. That makes the band 0.61 eV wide at half its height in the cold, and 0.69 eV at 300 K. The two states' parabolas cross 1.0 eV up, which is the classical barrier to capture without light. Any error in HSE06's gap passes into these energies. Stiff modes rule the phonons' mean energy, so the Huang–Rhys factor is a lower bound. This isn't the light of a transition within Mn's own d or f shells, which wasn't calculated. The hole is taken from its band's edge, though by this method it first traps itself in this crystal, by 0.47 eV, which would lower the zero-phonon line by as much. In our tests in GaN, this method's emission peaks were 0.15 to 0.9 eV too low.", "The energy at a charge of −4 turns on whether one of its orbitals shifts with a band edge from r²SCAN to HSE06, so neither that nor its levels are settled. At a charge of +2, but for the move of the valence-band top to HSE06's, holes are bound hardly more deeply than in the perfect crystal, if at all, and may lie on the host. So that charge isn't counted. Whether a charge more positive than +1 is stable isn't known, since that turns on an energy that this method can't give. Whether a charge more negative than −3 is stable isn't known, since that turns on an energy that this method can't give.", "These numbers aren't settled, and are only for information. With the Fermi level at the valence-band top, the formation energy came out at 0.23 eV at a charge of +2 and 17.10 eV at −4. Counted from the valence-band top, the runs put the level (+2/+1) at 0.43 eV and the level (−3/−4) at 5.70 eV.", "O₂ is taken as no richer than at 1000 K and 1 bar, and all else is at 0 K. With the Fermi level less than 2.18 eV below the conduction-band bottom its energy is below zero, so it would form until it had pushed the Fermi level back."]}, "run_times": {"this_property": ["Our DFT code, r²SCAN single point, 9 runs: from 11 s (12 atoms, 72 k-points) to 5.5 min (96 atoms, 1 k-point, spin-polarised) on 4 vCPUs (Intel Xeon), summing to 24 min.", "Our DFT code, HSE06 single point with band energies (12 atoms, 40 k-points, bands at 5 k-points): 46 s on 16 vCPUs (AMD EPYC).", "Our DFT code, r²SCAN single point with band energies (12 atoms, 126 k-points, bands at 4 k-points): 14 s on 4 vCPUs (Intel Xeon Platinum 8259CL).", "Our DFT code, r²SCAN DFPT Γ-point phonons, permittivity and Born charges with their ground state (12 atoms, 72 k-points, further k-points of its own for the field's response): 4 s on one H100 GPU.", "pydefect, finite-size charge corrections, 38 runs: 2 to 4 s each on 4 vCPUs, summing to 97 s.", "Its runs, timed or not, include those on the perfect crystal, and any on an element, but not those behind its hull of competing phases."]}}